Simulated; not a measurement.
{"formula": "CaRuSb", "space_group": "P4/nmm", "property": "plasma frequency and Fermi velocity", "method": {"name": "r²SCAN", "program": "The DFT code and BoltzTraP2 26.3.1", "known_error": "In our tests on 28 metals, its plasma frequencies missed the measured ones by 13% in the median and were mostly too high, most of all in the magnets Fe and FeSn, at 1.7 and 2.6 times the measured."}, "notes": ["BoltzTraP2 interpolated the bands from 147 irreducible k-points. The sums over the Fermi surface are at 300 K, without spin–orbit coupling. The plasma frequency is Drude's, unscreened. All electrons are taken to have one mean free path λ, which isn't calculated. Correlations that make electrons heavier are left out."], "values": {"plasma_frequency_eV": 2.89, "rms_fermi_velocity_1e5_m_per_s": 3.38, "resistivity_times_mean_free_path_1e-16_ohm_m2": 20.5, "lowest_plasma_frequency_eV": 2.21, "highest_plasma_frequency_eV": 3.18, "resistivity_times_mean_free_path_along_best_axis_1e-16_ohm_m2": 17.4, "resistivity_times_mean_free_path_along_worst_axis_1e-16_ohm_m2": 31.6}, "structure": {"origin_choice": 2, "cell": {"a": 4.461, "c": 6.915}, "sites": [["Ca", "2c", 0.25, 0.25, 0.3071], ["Ru", "2a", 0.75, 0.25, 0], ["Sb", "2c", 0.25, 0.25, 0.7929]], "relaxed_in": "r²SCAN", "starting_structure": "a calculated one from the Alexandria database"}, "ground_state": {"method": "r²SCAN", "program": "dft", "energy_above_hull_meV_per_atom": 113, "magnetic_order": "none"}, "notes_on_the_results": {"notes": ["The plasma frequency is 3.18 eV in the ab plane and 2.21 along c, with a root mean square of 2.89. On their own k-mesh, these sums have 0.64 states per eV and atom at the Fermi level.", "The resistivity times λ is 17.4 × 10⁻¹⁶ Ω m² in the ab plane and 31.6 along c, with a harmonic mean of 20.5."]}, "run_times": {"this_property": ["r²SCAN single point with band energies, 2 runs (6 atoms, 384 k-points): 11 s (bands at 65 k-points) and 16 s (bands at 147 k-points) on 4 vCPUs.", "r²SCAN single point with band energies (6 atoms, 384 k-points, bands at 320 k-points): 17 s on 16 vCPUs (Intel Xeon).", "BoltzTraP2, band interpolation and Boltzmann transport, 2 runs (6 atoms, 4 bands): 3 s (147 irreducible k-points) and 4 s (65 irreducible k-points) on 4 vCPUs (AMD EPYC).", "Together these used 6.8 vCPU-minutes."]}}